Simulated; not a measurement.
{"formula": "Sr2Rh5Ge4", "space_group": "Fmmm", "property": "relaxed structure and formation energy", "method": {"name": "r²SCAN", "program": "dft", "known_error": "On alloys and other crystals with few anions or none in our tests, it missed measured formation enthalpies by 0.05 eV per atom and volumes by 1.5% on average. Its competing phases and elements may have used any of our builds. Put on one zero, their energies agreed within 0.13 meV per atom in nine of ten, but about one magnetic run in fifty ended in another state."}, "notes": ["A learned potential took the relaxation's first steps, and DFT finished it. No distortion of lower symmetry was looked for, except any that an order of spins or orbitals brings, so the crystal may be unstable against one.", "The hull is built from a list of measured and predicted phases of these elements, in the same method. Most of those were relaxed by a learned potential and then loosely by DFT, which in a few left the potential's cell as it was.", "In our tests the cohesive energies of 22 transition metals missed by 0.4 eV per atom on average, and a compound carries its elements' errors in proportion.", "The states at the Fermi level are averaged over about 0.1 eV.", "A label such as Rh1 counts that element's sites, in the structure's order.", "The formation energy is relative to fcc Sr (ferromagnetic in r²SCAN, unlike the real metal; the moments lower that metal by about 8 meV per Sr atom), fcc Rh and diamond Ge.", "Our list of phases has no other structure of this formula, so none was compared."], "structure": {"cell": {"a": 5.787, "b": 10.108, "c": 14.215}, "sites": [["Sr", "8i", 0, 0, 0.3703], ["Rh", "4a", 0, 0, 0], ["Rh", "8e", 0.25, 0.25, 0], ["Rh", "8f", 0.25, 0.25, 0.25], ["Ge", "16m", 0, 0.1614, 0.1284]], "relaxed_in": "r²SCAN", "before_relaxation": {"source": "a calculated one from the Alexandria database", "space_group": "Fmmm", "cell": {"a": 5.834, "b": 10.137, "c": 14.388}, "sites": [["Sr", "8i", 0, 0, 0.3711], ["Rh", "4a", 0, 0, 0], ["Rh", "8e", 0.25, 0.25, 0], ["Rh", "8f", 0.25, 0.25, 0.25], ["Ge", "16m", 0, 0.1606, 0.1288]]}}, "values": {"formation_energy_eV_per_atom": -0.756, "energy_above_hull_meV_per_atom": 46, "cohesive_energy_eV_per_atom": 4.97, "band_gap_eV": 0.0, "states_at_fermi_level_per_eV_per_atom": 0.5, "unenhanced_sommerfeld_coefficient_mJ_per_K2_per_mol_of_atoms": 1.17, "density_g_per_cm3": 7.83, "volume_Å3_per_atom": 18.9, "magnetic_order": "none", "dimensions_of_bonding": 3, "is_polar": false, "nearest_neighbours_Å": {"Rh–Ge": 2.43, "Sr–Ge": 3.32}, "neighbours": {"Sr": "8 Ge (4 at 3.32, 2 at 3.42 and 2 at 3.81 Å), 10 Rh (4 at 3.38, 2 at 3.43 and 4 at 3.45 Å) and 1 Sr at 3.69 Å", "Rh1": "4 Ge at 2.45 Å, 4 Rh at 2.91 Å and 4 Sr at 3.43 Å", "Rh2": "4 Ge at 2.49 Å, 4 Rh (2 at 2.89 and 2 at 2.91 Å) and 4 Sr at 3.45 Å", "Rh3": "4 Ge at 2.43 Å, 2 Rh at 2.89 Å and 4 Sr at 3.38 Å", "Ge": "5 Rh (2 at 2.43, 1 at 2.45 and 2 at 2.49 Å), 4 Ge (1 at 3.26, 2 at 3.40 and 1 at 3.65 Å) and 4 Sr (2 at 3.32, 1 at 3.42 and 1 at 3.81 Å)"}, "lowest_mixture_of_other_formulas": [{"formula": "SrRh3Ge2", "space_group": "Imma", "share_of_atoms": 0.545, "formation_energy_eV_per_atom": -0.762, "structure_is_from": "our own calculations"}, {"formula": "SrRh2Ge2", "space_group": "I4/mmm", "share_of_atoms": 0.455, "formation_energy_eV_per_atom": -0.85, "structure_is_from": "the Materials Project"}], "energy_above_that_mixture_meV_per_atom": 46}, "notes_on_the_results": {"notes": ["The relaxed crystal is itself among the listed phases, one from Alexandria.", "No lower state came from starting with parallel spins."]}, "run_times": {"relaxation_and_ground_state": ["The learned potential PET-MAD, first guess at the structure, which DFT may not use (11 atoms): 10 s on 4 vCPUs (Intel Xeon).", "r²SCAN single point, 5 runs (11 atoms): from 6 s (160 k-points, light settings) to 18 s (160 k-points, spin-polarised, light settings) on 4 vCPUs, summing to 65 s.", "r²SCAN relaxation (11 atoms, 240 k-points, 4 steps): 13 s on 16 vCPUs (AMD EPYC).", "r²SCAN single point with band energies (11 atoms, 240 k-points, bands at 195 k-points): 11 s on 16 vCPUs (AMD EPYC).", "Together these used 11 vCPU-minutes."]}}